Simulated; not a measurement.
{"formula": "CoIr6Zn", "space_group": "C2/m", "property": "altermagnetism and spin splitting", "method": {"name": "r²SCAN", "program": "dft", "known_error": "Its classing of a given order agreed with a second analysis for all 137 antiferromagnets in our tests, so it is as sure as the calculated order and structure."}, "notes": ["The values leave out spin–orbit coupling.", "The remaining notes are on the crystal's structure and ground state.", "r²SCAN puts the magnetic metals Cr, Fe and Co too low in energy beside many of their compounds, so one that has been made can seem unstable, most of all where that element is among its competing phases.", "r²SCAN can give a metal moments that are too large, or that the real one lacks, and can choose the wrong order."], "caution": "The crystal's structure or ground state is in some doubt; see the notes after the results.", "values": {"is_altermagnet": false, "largest_spin_moment_within_a_sphere_μB": 1.99}, "structure": {"cell": {"a": 8.469, "b": 3.81, "c": 7.644, "beta": 116.86}, "sites": [["Co", "2a", 0, 0, 0], ["Ir", "4i", 0.2484, 0, 0.373], ["Ir", "4i", 0.2517, 0, 0.8771], ["Ir", "4i", 0.4996, 0, 0.7551], ["Zn", "2c", 0, 0, 0.5]], "relaxed_in": "r²SCAN", "starting_structure": "a calculated one from the Alexandria database"}, "ground_state": {"method": "r²SCAN", "program": "dft", "energy_above_hull_meV_per_atom": 21, "magnetic_order": "antiferromagnetic", "kind_of_order_is_decided_in_this_method": false}, "notes_on_the_results": {"notes": ["In the calculated order, spins are parallel out to 4.64 Å, and opposed in half of the Co–Co pairs at 7.12 Å and in none at 7.62 Å. The real crystal's pattern can be another.", "It isn't an altermagnet, since a translation takes one spin's atoms to the other's, which makes the two spins' bands the same at every k-point. None of the orders that were searched is one.", "The remaining notes are on the crystal's structure and ground state.", "The magnetic order is undecided, since the lowest states are too close to rank with confidence."]}}